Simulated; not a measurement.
{"formula": "RbLaHg2Br8", "space_group": "P-1", "property": "electric field gradients and quadrupole couplings", "method": {"name": "r²SCAN+rVV10", "program": "dft", "known_error": "These runs use's own PAW data, which differ from the ground state's."}, "notes": ["The gradients are for atoms at rest. Vzz is the tensor's principal value of largest size. A coupling is the size of eQVzz/h, for the isotope's tabulated quadrupole moment Q (Stone, IAEA, INDC(NDS)-0833, 2021). A site's number counts its element's sites in the structure's order.", "Spin–orbit coupling is left out, which can move the gradients at and beside Hg. In our tests it moved some heavy elements' by next to nothing, and Bi's in Bi₂Se₃ by over half.", "We haven't compared a gradient at Hg with measurement, so the known error doesn't cover it.", "The remaining notes are on the crystal's structure and ground state.", "The gap of a halide in r²SCAN+rVV10 is typically 25 to 35% too narrow, by our tests."], "caution": "The crystal's structure or ground state is in some doubt; see the notes after the results.", "structure": {"cell": {"a": 6.706, "b": 7.081, "c": 10.227, "alpha": 114.45, "beta": 93.15, "gamma": 102.58}, "sites": [["Rb", "1a", 0, 0, 0], ["La", "1b", 0, 0, 0.5], ["Hg", "2i", 0.4806, 0.2421, 0.7985], ["Br", "2i", 0.0809, 0.7119, 0.2126], ["Br", "2i", 0.1709, 0.8087, 0.6685], ["Br", "2i", 0.4227, 0.2902, 0.5645], ["Br", "2i", 0.5124, 0.2774, 0.0552]], "relaxed_in": "r²SCAN+rVV10", "starting_structure": "a calculated one from the Alexandria database"}, "values": {"sites": {"Rb": {"Vzz_1e21_V_per_m2": -2.77, "asymmetry": 0.5, "isotope": "87Rb", "quadrupole_coupling_size_MHz": 8.93, "highest_NQR_line_MHz": 4.64}, "La": {"Vzz_1e21_V_per_m2": -6.39, "asymmetry": 0.41, "isotope": "139La", "quadrupole_coupling_size_MHz": 31.9, "highest_NQR_line_MHz": 6.71}, "Hg": {"Vzz_1e21_V_per_m2": -35.7, "asymmetry": 0.29, "Vzz_axis": "towards a neighbouring Br", "isotope": "201Hg", "quadrupole_coupling_size_MHz": 334, "highest_NQR_line_MHz": 169}, "Br1": {"Vzz_1e21_V_per_m2": 13.3, "asymmetry": 0.5, "isotope": "79Br", "quadrupole_coupling_size_MHz": 99.4, "highest_NQR_line_MHz": 51.7}, "Br2": {"Vzz_1e21_V_per_m2": 11.7, "asymmetry": 0.71, "isotope": "79Br", "quadrupole_coupling_size_MHz": 87.4, "highest_NQR_line_MHz": 47.2}, "Br3": {"Vzz_1e21_V_per_m2": 35.2, "asymmetry": 0.35, "isotope": "79Br", "quadrupole_coupling_size_MHz": 263, "highest_NQR_line_MHz": 134}, "Br4": {"Vzz_1e21_V_per_m2": 41.0, "asymmetry": 0.13, "isotope": "79Br", "quadrupole_coupling_size_MHz": 306, "highest_NQR_line_MHz": 153}}}, "ground_state": {"method": "r²SCAN+rVV10", "program": "dft", "energy_above_hull_meV_per_atom": 86, "magnetic_order": "none"}, "notes_on_the_results": {"notes": ["The remaining notes are on the crystal's structure and ground state.", "The crystal's relaxation moved far from the starting structure."]}, "run_times": {"this_property": ["r²SCAN+rVV10 single point with electric field gradients (12 atoms, 112 k-points): 59 s on 4 vCPUs (Intel Xeon)."]}}